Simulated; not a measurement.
{"material": "amorphous SiO₂/largely crystalline HfO₂ with an oxide layer of 75% Sr and 25% Ga", "family": "dipole layers between amorphous silica and largely crystalline hafnia", "design": {"dopant": "Sr", "codopant": "Ga", "share": 25}, "added_cations_1e14_per_cm2": {"Ga": 1.81, "Sr": 5.44}, "method": "Learned potentials made this structure. NEP89 quenched the two films, and PET-MAD relaxed them, and then, with every mass set to 25 u, melted the middle of the stack at 5000 K, held it at 3200 K for 4.5 ps, cooled it to 1400 K in 9 ps and then to 100 K, and relaxed it. r²SCAN at 500 eV (PAW, Γ point, dipole correction) then relaxed it for up to 12 steps, towards 0.12 eV/Å. Atoms tagged 0 stayed where the potentials put them, and those tagged 2 moved as one body. The undoped stacks' and crystalline oxides' values were calculated beforehand in the DFT code, with the same PAW files. A threshold shift is the vacuum step of a blank, which is the same stack with a layer of HfO₂, less this stack's.", "check_against_measurements": "This method missed its check: for six elements, differences between mean shifts were 0.32 V off, where 0.25 was allowed and predicting no change gives 0.44. That supports a large change's direction, and not its size. The other quantities are unchecked. No measured shift was compared for Ga. Measured with Sr alone, in other stacks: the most negative of five caps of unknown dose (Kirsch et al., Applied Physics Letters, 2008), whose shifts were 0.25 to 0.6 V in size (Sivasubramani et al., VLSI Symposium 2007).", "limits": "There is no silicon channel, gate metal or fixed charge, and the layer was put at the interface by hand. The potentials have no explicit long-range electrostatics. PET-MAD's energies favour large dipoles more than r²SCAN's do, so it probably exaggerates differences between layers. The slab's free faces can set its gap. The melt's height is fixed by an assumed volume for each oxide, which the added thickness mostly repeats.", "note": "This is one small glass. Its step scatters from glass to glass by 0.6 to 1.2 V, depending on the layer, so only the mean of many is a prediction. A state's shares are as the DFT code divides it among the atoms, and another division would give other shares.", "zero_of_the_shifts": "The blank only adds HfO₂ to HfO₂, which should shift nothing, yet its vacuum step lies 0.26 ± 0.05 V from that of the stack with no layer, for an unknown cause. So the zero of these shifts is unsure by about that much, and those from the blank were mostly more negative than the measured ones.", "threshold_shift_of_all_cells_V": {"mean": -0.777, "standard_error": 0.074, "cells": 128, "mean_from_the_stack_with_no_layer": -0.512}, "r2SCAN": {"vacuum_step_hafnia_less_silica_eV": -1.171, "slab_gap_eV": 3.705, "highest_filled_state_shares": {"O": 0.93, "Si": 0.05, "Hf": 0.0, "Sr": 0.01, "Ga": 0.0}, "lowest_empty_state_shares": {"O": 0.48, "Si": 0.01, "Hf": 0.49, "Sr": 0.01, "Ga": 0.01}, "threshold_shift_V": -0.33, "largest_force_left_eV_per_angstrom": 0.065, "dopants": {"Ga": {"effective_coordination_number": 3.78, "oxygen_bond_angstrom": 1.852, "share_of_its_oxygens_on_Si": 0.29, "share_of_its_oxygens_on_Hf": 0.57}, "Sr": {"effective_coordination_number": 5.21, "oxygen_bond_angstrom": 2.567, "share_of_its_oxygens_on_Si": 0.58, "share_of_its_oxygens_on_Hf": 0.42}}, "Si_O_Si_bridges": 42, "oxygens_on_one_Si": 12, "O_O_bonds": 0}, "structure_from_the_learned_potentials": {"cell_angstrom": [10.5, 10.5, 29.0], "elements": "O Si O O O O Si O O O Si O O O Si O O Si O Si O Si O O O Si O Si Si O Si Si O O O O Si O O O O O Si O O O O O Si Si Si Si O O O O O O O O Si O O Si Si Si O O Si O Si O O Hf O Hf Hf Hf Hf O Hf O Hf Hf O O Hf O Hf O Hf O Hf O O Hf O O O Hf O Hf O O O O O O O O O O Hf O O O O O O O O O O O Hf Hf Hf O Hf O O Hf O O O O Hf O Hf O Hf O O O Sr O O Sr Sr Sr O O Sr Sr O O Ga O O O Ga", "tags": "01010000100110100100010101110100001000111101111011010101101111101001001111221122122112121211222211111221222112212122211112221221111212111222212111111111111111111", "positions_angstrom": [[2.121, 7.28, 5.203], [6.229, 8.798, 9.954], [10.264, 1.556, 7.938], [4.878, 4.444, 13.066], [2.691, 8.242, 7.692], [8.355, 8.876, 6.758], [4.831, 10.38, 6.087], [0.05, 10.174, 5.977], [6.156, 10.34, 10.517], [6.27, 8.581, 8.326], [0.687, 0.964, 6.714], [3.082, 6.444, 11.579], [1.442, 2.653, 9.892], [10.127, 7.461, 5.574], [1.49, 6.448, 11.227], [0.096, 8.623, 7.99], [5.405, 4.219, 6.353], [5.799, 4.991, 9.984], [1.073, 3.748, 7.543], [0.381, 2.865, 8.697], [3.674, 9.359, 5.508], [8.005, 3.126, 10.184], [3.021, 3.514, 5.68], [7.392, 8.178, 10.807], [0.8, 4.905, 5.219], [4.78, 8.596, 14.325], [7.845, 6.783, 16.632], [4.392, 3.442, 11.965], [0.868, 6.426, 5.787], [4.763, 3.815, 10.424], [1.425, 3.586, 5.968], [3.498, 0.993, 8.309], [4.831, 1.484, 5.613], [4.603, 10.494, 7.679], [9.276, 0.554, 12.853], [6.742, 6.724, 6.596], [9.913, 8.779, 6.528], [4.023, 2.496, 7.912], [3.934, 1.042, 9.89], [2.794, 3.253, 12.084], [8.832, 6.435, 13.481], [7.351, 4.586, 9.972], [6.857, 8.356, 6.84], [4.669, 8.292, 10.363], [5.682, 6.074, 11.147], [9.452, 3.276, 9.439], [6.759, 2.119, 9.773], [1.055, 6.288, 7.406], [4.557, 7.162, 11.484], [6.819, 8.044, 16.553], [1.317, 7.613, 8.296], [10.303, 6.931, 13.848], [0.813, 2.128, 5.565], [0.737, 7.238, 12.413], [2.126, 0.716, 7.457], [5.143, 1.913, 12.01], [0.349, 2.525, 12.302], [6.137, 9.443, 5.844], [8.267, 2.872, 11.772], [1.324, 7.278, 9.861], [5.494, 1.276, 10.462], [0.981, 4.915, 11.161], [4.856, 7.617, 12.992], [5.452, 5.758, 6.966], [9.312, 2.156, 12.857], [3.242, 7.932, 6.175], [4.287, 6.706, 6.36], [9.053, 2.968, 14.214], [4.372, 2.923, 6.368], [5.309, 5.519, 8.573], [1.365, 3.343, 11.373], [6.08, 7.94, 15.106], [4.234, 9.83, 20.115], [8.056, 0.324, 18.239], [2.585, 3.358, 21.776], [4.336, 4.772, 22.262], [2.361, 3.443, 19.67], [9.513, 3.116, 19.548], [4.335, 10.019, 22.275], [6.09, 5.884, 21.981], [6.041, 8.574, 19.641], [9.584, 3.354, 21.78], [0.835, 4.769, 22.262], [4.277, 5.916, 18.226], [4.604, 5.248, 16.225], [2.585, 0.632, 21.979], [2.757, 8.418, 19.66], [4.334, 8.645, 23.747], [0.863, 0.572, 18.417], [7.831, 3.397, 23.734], [4.216, 0.523, 18.187], [5.655, 7.781, 17.709], [9.586, 2.103, 23.364], [2.585, 8.606, 21.792], [4.332, 3.4, 23.732], [0.836, 10.018, 22.275], [10.285, 8.467, 14.398], [2.526, 3.122, 15.525], [0.763, 4.519, 20.128], [9.544, 8.419, 19.716], [6.253, 5.064, 18.368], [7.837, 4.77, 22.265], [0.835, 6.204, 23.792], [7.702, 7.375, 19.665], [4.336, 0.961, 23.792], [6.082, 3.36, 21.778], [6.083, 8.607, 21.792], [9.612, 1.666, 17.95], [7.976, 4.561, 20.154], [0.836, 0.96, 23.794], [0.838, 3.398, 23.732], [7.97, 9.844, 20.072], [2.586, 7.351, 23.371], [7.65, 2.083, 19.434], [7.841, 6.204, 23.795], [9.585, 0.627, 21.984], [6.088, 0.632, 21.981], [4.494, 7.257, 19.901], [6.06, 10.348, 18.534], [2.67, 1.72, 18.621], [4.053, 0.894, 16.261], [9.587, 5.882, 21.977], [9.584, 8.603, 21.79], [4.335, 6.205, 23.791], [6.187, 3.512, 19.615], [7.834, 10.017, 22.277], [6.086, 2.108, 23.362], [7.563, 9.472, 16.725], [4.314, 3.285, 16.432], [10.036, 6.93, 18.588], [9.796, 9.66, 18.156], [2.586, 2.108, 23.361], [2.993, 4.322, 17.974], [2.584, 5.884, 21.976], [0.677, 1.984, 19.898], [2.923, 0.816, 13.759], [8.272, 5.867, 18.356], [7.836, 0.958, 23.797], [9.587, 7.35, 23.371], [0.836, 8.645, 23.747], [6.087, 7.353, 23.373], [4.289, 4.417, 20.123], [7.831, 8.644, 23.748], [2.582, 7.043, 18.222], [1.044, 8.119, 16.535], [5.46, 2.606, 14.897], [9.395, 4.289, 17.907], [0.99, 10.02, 13.025], [0.107, 3.661, 15.908], [7.848, 8.891, 13.026], [0.9, 9.489, 20.111], [2.556, 9.703, 18.093], [3.18, 5.784, 14.304], [7.205, 4.639, 13.859], [5.174, 2.448, 18.174], [0.982, 0.631, 16.33], [4.756, 1.169, 14.017], [3.336, 8.344, 14.947], [5.442, 10.006, 13.831], [0.719, 5.989, 14.823], [2.397, 1.246, 15.452]]}, "structure_after_r2SCAN": {"cell_angstrom": [10.5, 10.5, 29.0], "elements": "O Si O O O O Si O O O Si O O O Si O O Si O Si O Si O O O Si O Si Si O Si Si O O O O Si O O O O O Si O O O O O Si Si Si Si O O O O O O O O Si O O Si Si Si O O Si O Si O O Hf O Hf Hf Hf Hf O Hf O Hf Hf O O Hf O Hf O Hf O Hf O O Hf O O O Hf O Hf O O O O O O O O O O Hf O O O O O O O O O O O Hf Hf Hf O Hf O O Hf O O O O Hf O Hf O Hf O O O Sr O O Sr Sr Sr O O Sr Sr O O Ga O O O Ga", "tags": "01010000100110100100010101110100001000111101111011010101101111101001001111221122122112121211222211111221222112212122211112221221111212111222212111111111111111111", "positions_angstrom": [[2.121, 7.28, 5.203], [6.255, 8.775, 9.957], [10.264, 1.556, 7.938], [4.971, 4.371, 13.072], [2.691, 8.242, 7.692], [8.355, 8.876, 6.758], [4.831, 10.38, 6.087], [0.05, 10.174, 5.977], [6.178, 10.316, 10.498], [6.27, 8.581, 8.326], [0.687, 0.964, 6.714], [3.136, 6.391, 11.549], [1.436, 2.598, 9.894], [10.127, 7.461, 5.574], [1.549, 6.407, 11.198], [0.096, 8.623, 7.99], [5.405, 4.219, 6.353], [5.823, 4.96, 9.973], [1.073, 3.748, 7.543], [0.381, 2.865, 8.697], [3.674, 9.359, 5.508], [8.024, 3.083, 10.151], [3.021, 3.514, 5.68], [7.419, 8.148, 10.798], [0.8, 4.905, 5.219], [4.996, 8.452, 14.35], [8.034, 6.359, 16.477], [4.458, 3.384, 11.97], [0.868, 6.426, 5.787], [4.798, 3.779, 10.426], [1.425, 3.586, 5.968], [3.498, 0.993, 8.309], [4.831, 1.484, 5.613], [4.603, 10.494, 7.679], [9.37, 0.521, 12.889], [6.742, 6.724, 6.596], [9.913, 8.779, 6.528], [4.023, 2.496, 7.912], [3.952, 1.028, 9.88], [2.849, 3.212, 12.08], [8.939, 6.343, 13.498], [7.365, 4.538, 9.939], [6.857, 8.356, 6.84], [4.697, 8.269, 10.363], [5.729, 6.043, 11.132], [9.461, 3.3, 9.4], [6.767, 2.09, 9.708], [1.055, 6.288, 7.406], [4.602, 7.119, 11.463], [7.1, 7.698, 16.439], [1.317, 7.613, 8.296], [10.416, 6.831, 13.828], [0.813, 2.128, 5.565], [0.791, 7.181, 12.383], [2.126, 0.716, 7.457], [5.199, 1.852, 11.984], [0.391, 2.56, 12.35], [6.137, 9.443, 5.844], [8.312, 2.729, 11.7], [1.368, 7.271, 9.853], [5.524, 1.25, 10.426], [1.048, 4.876, 11.103], [4.876, 7.562, 12.973], [5.452, 5.758, 6.966], [9.339, 2.127, 12.848], [3.242, 7.932, 6.175], [4.287, 6.706, 6.36], [9.046, 2.944, 14.197], [4.372, 2.923, 6.368], [5.309, 5.519, 8.573], [1.414, 3.309, 11.37], [6.323, 7.673, 14.994], [4.566, 9.57, 20.024], [8.362, 0.037, 18.116], [2.901, 3.048, 21.688], [4.651, 4.462, 22.174], [2.666, 3.167, 19.587], [9.816, 2.826, 19.455], [4.651, 9.71, 22.187], [6.405, 5.574, 21.894], [6.35, 8.314, 19.533], [9.9, 3.044, 21.692], [1.151, 4.46, 22.174], [4.58, 5.679, 18.156], [4.89, 4.995, 16.137], [2.9, 0.322, 21.891], [3.069, 8.163, 19.574], [4.65, 8.336, 23.659], [1.164, 0.306, 18.341], [8.147, 3.087, 23.646], [4.513, 0.267, 18.083], [5.95, 7.485, 17.613], [9.902, 1.794, 23.276], [2.9, 8.296, 21.704], [4.647, 3.09, 23.645], [1.152, 9.708, 22.187], [10.427, 8.35, 14.412], [2.691, 2.862, 15.515], [1.074, 4.238, 20.036], [9.835, 8.134, 19.623], [6.54, 4.769, 18.285], [8.153, 4.46, 22.177], [1.15, 5.894, 23.705], [7.991, 7.093, 19.563], [4.651, 0.651, 23.704], [6.398, 3.05, 21.69], [6.398, 8.298, 21.704], [9.927, 1.386, 17.869], [8.287, 4.272, 20.058], [1.152, 0.65, 23.706], [1.154, 3.089, 23.644], [8.261, 9.557, 19.962], [2.901, 7.041, 23.283], [7.947, 1.794, 19.317], [8.156, 5.894, 23.707], [9.901, 0.317, 21.896], [6.403, 0.322, 21.893], [4.81, 6.997, 19.816], [6.363, 10.072, 18.374], [2.947, 1.5, 18.442], [4.306, 0.671, 16.17], [9.902, 5.572, 21.889], [9.899, 8.294, 21.702], [4.651, 5.895, 23.703], [6.482, 3.221, 19.527], [8.15, 9.708, 22.189], [6.401, 1.798, 23.274], [7.911, 9.075, 16.656], [4.494, 3.041, 16.397], [10.291, 6.666, 18.455], [10.102, 9.39, 18.088], [2.902, 1.799, 23.273], [3.288, 4.102, 17.912], [2.9, 5.574, 21.889], [0.993, 1.702, 19.824], [3.122, 0.621, 13.682], [8.55, 5.571, 18.275], [8.151, 0.649, 23.709], [9.902, 7.04, 23.283], [1.151, 8.336, 23.659], [6.403, 7.043, 23.285], [4.597, 4.123, 20.051], [8.146, 8.334, 23.66], [2.89, 6.808, 18.135], [1.298, 7.965, 16.462], [5.646, 2.449, 14.832], [9.684, 4.008, 17.818], [1.041, 9.967, 13.065], [0.296, 3.573, 15.72], [8.011, 8.793, 13.009], [1.204, 9.198, 20.027], [2.868, 9.465, 18.035], [3.364, 5.691, 14.321], [7.192, 4.69, 14.211], [5.44, 2.18, 18.111], [1.25, 0.241, 16.239], [4.944, 1.018, 13.943], [3.611, 8.192, 15.09], [5.691, 9.858, 13.893], [0.888, 5.874, 14.744], [2.624, 0.986, 15.402]]}, "run_times": ["melt and quench of 2 cells with the learned potential PET-MAD, 64 runs (161 atoms): 2,079 to 7,228 s each on 4 vCPUs (AMD EPYC, Intel Xeon).", "r²SCAN relaxation, 128 runs (161 atoms): 100 to 903 s each on 16 vCPUs (AMD EPYC, Intel Xeon).", "HSE06 single point, 4 runs (161 atoms): 386 to 603 s each on 16 vCPUs (AMD EPYC)."]}